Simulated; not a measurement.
{"formula": "Na2NpTiS4", "space_group": "P2/m", "property": "Mössbauer parameters", "of": {"nucleus": "237Np"}, "method": {"name": "r²SCAN", "program": "dft", "known_error": "In our tests its isomer shifts missed 6 measured ones by 6 mm/s on average, of a range of 92."}, "notes": ["The parameters are for atoms at rest. They are calculated with harder PAW data than usual. Velocities are for the γ ray of 59.54 keV. The coupling is eQVzz, for the ground level's tabulated quadrupole moment Q of +3886 mb (Stone, IAEA, INDC(NDS)-0833, 2021).", "The isomer shift is against NpAl₂, from the density at the nucleus by a straight line that is fitted to the measured shifts of 6 sites. So few sites, of which only one is in a metal, make the known error itself unsure. The one of Np(VI) was missed by 16 mm/s when it was left out of the fit. We haven't compared this nucleus's calculated couplings with measured ones.", "Spin–orbit coupling is left out, which can move the gradients at and beside Np. In our tests it moved some heavy elements' by next to nothing, and Bi's in Bi₂Se₃ by over half.", "The gradients are those of the magnetic state, whose order, uneven filling of the orbitals or slight distortion can give a site a gradient or an asymmetry that the structure's symmetry forbids.", "The remaining notes are on the crystal's structure and ground state.", "A partly filled 5f shell has several states in r²SCAN, and a calculation can end in one that is up to 0.1 eV per atom above the lowest, with another gap and another ranking of the magnetic orders.", "The ground state's moments on neptunium are the spins alone, without the orbital moments that spin–orbit coupling brings. The real moments on neptunium, and their order, may be quite different, or they may vanish.", "r²SCAN puts the filled 5f levels of neptunium too high and the empty ones too low, so the real gap may be much wider than r²SCAN's.", "The ground state's two gaps alone don't show whether spin–orbit coupling has inverted the bands.", "r²SCAN can choose the wrong magnetic order, or give one to a crystal that really has none."], "caution": "The crystal's structure or ground state is in some doubt; see the notes after the results.", "structure": {"cell": {"a": 6.569, "b": 3.868, "c": 6.998, "beta": 108.54}, "sites": [["Na", "1a", 0, 0, 0], ["Na", "1e", 0.5, 0.5, 0], ["Np", "1f", 0, 0.5, 0.5], ["Ti", "1g", 0.5, 0, 0.5], ["S", "2m", 0.2569, 0, 0.7304], ["S", "2n", 0.2785, 0.5, 0.2865]], "relaxed_in": "r²SCAN", "starting_structure": "a calculated one from the Alexandria database"}, "values": {"sites": {"Np": {"isomer_shift_mm_per_s": 6, "quadrupole_coupling_mm_per_s": null}}}, "ground_state": {"method": "r²SCAN", "program": "dft", "energy_above_hull_meV_per_atom": 45, "magnetic_order": "antiferromagnetic", "kind_of_order_is_decided_in_this_method": false}, "notes_on_the_results": {"notes": ["At Np the calculation gives a quadrupole coupling eQVzz of −12.04 mm/s, from Vzz = −6.15 at 43° to its shortest bond (to S) and η = 0.58, with Vzz in 10²¹ V/m².", "No quadrupole coupling is given as a value, since the f shell may be partly filled, and this calculation can't be relied on for which of its orbitals are filled.", "No hyperfine field is given, since at Np it usually comes mostly from the 5f electrons' orbital moment, which needs spin–orbit coupling.", "The remaining notes are on the crystal's structure and ground state.", "The magnetic order is undecided, since the lowest states are too close to rank with confidence.", "The gap depends on the order: in r²SCAN and on the same k-points, another state, with a net moment of 5.0 μB per formula unit, has a gap that is 0.08 eV narrower."]}, "run_times": {"this_property": ["r²SCAN single point with electric field gradients (16 atoms, 192 k-points, spin-polarised, 800 eV cutoff): 2.8 min on 16 vCPUs (Intel Xeon)."]}}